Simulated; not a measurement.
{"formula": "CrNi2Cu", "space_group": "P4/mmm", "property": "altermagnetism and spin splitting", "method": {"name": "r²SCAN", "program": "dft", "known_error": "Its classing of a given order agreed with a second analysis for all 137 antiferromagnets in our tests, so it is as sure as the calculated order and structure."}, "notes": ["In the calculated order, spins are opposed in all of the Cr–Cr pairs at 2.53 Å and in none at 3.57 Å. The real crystal's pattern can be another.", "The remaining notes are on the crystal's structure and ground state.", "r²SCAN puts the magnetic metals Cr, Fe and Co too low in energy beside many of their compounds, so one that has been made can seem unstable, most of all where that element is among its competing phases.", "r²SCAN can give a metal moments that are too large, or that the real one lacks, and can choose the wrong order."], "values": {"is_altermagnet": false, "largest_spin_moment_within_a_sphere_μB": 2.46}, "structure": {"cell": {"a": 2.527, "c": 7.029}, "sites": [["Cr", "1a", 0, 0, 0], ["Ni", "2h", 0.5, 0.5, 0.2534], ["Cu", "1b", 0, 0, 0.5]], "relaxed_in": "r²SCAN", "starting_structure": "a calculated one from the Alexandria database"}, "ground_state": {"method": "r²SCAN", "program": "dft", "energy_above_hull_meV_per_atom": 23, "magnetic_order": "antiferromagnetic"}, "notes_on_the_results": {"notes": ["It isn't an altermagnet, since a translation takes one spin's atoms to the other's, which makes the two spins' bands the same at every k-point. None of the orders that were searched is one."]}}